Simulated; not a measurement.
{"formula": "Na2Li3AuO4", "space_group": "C2/m", "property": "Bader charges", "method": {"name": "r²SCAN, with Bader's analysis of the density", "program": "our DFT code", "known_error": "In our tests on over 100 crystals, our DFT code's and VASP's mean charges of an element differed by 0.01 e in the median, and by about 0.3 e at most, in perchlorates, where our DFT code's match a calculation with all the electrons."}, "notes": ["A Bader charge is not an oxidation state: in a salt it's usually smaller, and in an alloy it also counts how the atoms share the space.", "Our own script averages the atoms' charges, and gives any maximum of the density on a bond between two like atoms of a non-metal or metalloid to those atoms.", "The values leave out spin–orbit coupling.", "The remaining notes are on the crystal's structure and ground state.", "In our tests on compounds of Rh, Ir, Pd, Pt or Au with oxygen or a halogen, the gap in r²SCAN was typically 30 to 50% narrower than HSE06's, which may itself be too wide."], "values": {"mean_charges_e": {"Na": 0.85, "Li": 0.89, "Au": 0.91, "O": -1.32}, "mean_basin_volumes_Å3": {"Na": 8.5, "Li": 3.3, "Au": 23.4, "O": 16.9}}, "structure": {"cell": {"a": 4.919, "b": 9.77, "c": 5.159, "beta": 108.22}, "sites": [["Na", "4g", 0, 0.3125, 0], ["Li", "2a", 0, 0, 0], ["Li", "4h", 0, 0.214, 0.5], ["Au", "2d", 0, 0.5, 0.5], ["O", "8j", 0.2299, 0.1422, 0.2788]], "relaxed_in": "r²SCAN", "starting_structure": "a calculated one, made by putting other elements into a structure from the Materials Project or the Crystallography Open Database and relaxing it with the learned potential PET-OMat"}, "ground_state": {"method": "r²SCAN", "program": "our DFT code", "energy_above_hull_meV_per_atom": 24, "magnetic_order": "none"}, "run_times": {"this_property": ["Our DFT code, r²SCAN single point with Bader charges (10 atoms, 320 k-points): 22 s on 4 vCPUs (Intel Xeon)."]}}